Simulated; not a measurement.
{"formula": "C10H16O4", "space_group": "P-1", "property": "relaxed structure and formation energy", "method": {"name": "r²SCAN+rVV10", "program": "dft", "known_error": "On molecular and organic crystals with hydrogen in our tests, none with a Hubbard U, it put 14 formation energies 0.1 eV per atom below their measured enthalpies, and made volumes 5% too small, on average. Its competing phases and elements may have used any of our builds. Put on one zero, their energies agreed within 0.13 meV per atom in nine of ten, but about one magnetic run in fifty ended in another state."}, "notes": ["The hull is built from a list of measured and predicted phases of these elements, in the same method. Most of those were relaxed by a learned potential and then loosely by DFT, which in a few left the potential's cell as it was.", "The formation energy leaves out zero-point energy, which matters with so much hydrogen.", "The cohesive energy is relative to free atoms, and not to free molecules.", "An organic compound can lie far above the hull and still keep, since its bonds change only over high barriers.", "The groups are judged by their atoms' distances, and leave out bonds to metals.", "A label such as C1 counts that element's sites, in the structure's order.", "The formation energy is relative to graphite, H₂ molecules and O₂ molecules.", "Our list of phases has no other structure of this formula, so none was compared.", "In a crystal of molecules, the gap in r²SCAN+rVV10 was typically 35 to 45% narrower than by G₀W₀ in our tests."], "structure": {"cell": {"a": 6.152, "b": 6.826, "c": 11.084, "alpha": 96.22, "beta": 102.55, "gamma": 99.95}, "sites": [["C", "2i", 0.0257, 0.4574, 0.3326], ["C", "2i", 0.1286, 0.2813, 0.2899], ["C", "2i", 0.1687, 0.7469, 0.1563], ["C", "2i", 0.2066, 0.6492, 0.3762], ["C", "2i", 0.2582, 0.3275, 0.1898], ["C", "2i", 0.2993, 0.7634, 0.0528], ["C", "2i", 0.3268, 0.6998, 0.2726], ["C", "2i", 0.4332, 0.5213, 0.2372], ["C", "2i", 0.4548, 0.2394, 0.8883], ["C", "2i", 0.477, 0.1172, 0.6831], ["H", "2i", -0.0061, 0.1474, 0.2565], ["H", "2i", 0.047, 0.2057, 0.605], ["H", "2i", 0.0521, 0.579, 0.5908], ["H", "2i", 0.0137, 0.6314, 0.1256], ["H", "2i", 0.1092, 0.5184, 0.7432], ["H", "2i", 0.1158, 0.8872, 0.182], ["H", "2i", 0.1419, 0.3411, 0.1024], ["H", "2i", 0.2456, 0.2483, 0.3712], ["H", "2i", 0.2485, 0.022, 0.5243], ["H", "2i", 0.2372, 0.6374, 0.9764], ["H", "2i", 0.3364, 0.6256, 0.4555], ["H", "2i", 0.3464, 0.2064, 0.1688], ["H", "2i", 0.29, 0.9014, 0.0121], ["H", "2i", 0.343, 0.2134, 0.9513], ["H", "2i", 0.4467, 0.501, 0.6788], ["H", "2i", 0.4613, 1.019, 0.3426], ["O", "2i", 0.1189, 0.8166, 0.4202], ["O", "2i", 0.3171, 0.1508, 0.5805], ["O", "2i", 0.3701, 0.0828, 0.7839], ["O", "2i", 0.4347, 0.4284, 0.8519]], "relaxed_in": "r²SCAN+rVV10", "before_relaxation": {"source": "a measured one from the Crystallography Open Database", "space_group": "P-1", "cell": {"a": 6.28, "b": 7.095, "c": 11.413, "alpha": 97.53, "beta": 102.85, "gamma": 101.35}, "sites": [["C", "2i", 0.0297, 0.4557, 0.3288], ["C", "2i", 0.1296, 0.2869, 0.2876], ["C", "2i", 0.1873, 0.741, 0.1615], ["C", "2i", 0.2089, 0.6469, 0.3719], ["C", "2i", 0.2544, 0.3304, 0.1917], ["C", "2i", 0.3265, 0.7702, 0.0683], ["C", "2i", 0.3344, 0.6935, 0.2767], ["C", "2i", 0.4321, 0.5197, 0.2388], ["C", "2i", 0.4401, 0.2473, 0.875], ["C", "2i", 0.4679, 0.126, 0.6754], ["H", "2i", 0.01, 0.17, 0.2548], ["H", "2i", 0.0133, 0.2149, 0.62], ["H", "2i", 0.038, 0.5734, 0.6051], ["H", "2i", 0.0558, 0.6345, 0.1267], ["H", "2i", 0.0873, 0.5299, 0.7386], ["H", "2i", 0.1375, 0.8588, 0.1831], ["H", "2i", 0.1497, 0.3413, 0.1177], ["H", "2i", 0.2319, 0.2614, 0.3578], ["H", "2i", 0.2568, 0.0443, 0.5311], ["H", "2i", 0.2599, 0.672, 0.9947], ["H", "2i", 0.3191, 0.6281, 0.4424], ["H", "2i", 0.3245, 0.2243, 0.1721], ["H", "2i", 0.3309, 0.8983, 0.0464], ["H", "2i", 0.3475, 0.2228, 0.9326], ["H", "2i", 0.4619, 0.4978, 0.6886], ["H", "2i", 0.476, 0.9909, 0.3436], ["O", "2i", 0.1207, 0.8061, 0.4142], ["O", "2i", 0.3216, 0.1512, 0.5739], ["O", "2i", 0.349, 0.1037, 0.7676], ["O", "2i", 0.4448, 0.4376, 0.8502]]}}, "values": {"formation_energy_eV_per_atom": -0.359, "energy_above_hull_meV_per_atom": 154, "cohesive_energy_eV_per_atom": 4.55, "band_gap_eV": 5.86, "gap_is_direct": false, "least_direct_gap_eV": 6.03, "density_g_per_cm3": 1.5, "volume_Å3_per_atom": 7.37, "magnetic_order": "none", "covalent_groups_of_non_metals_per_formula_unit": {"C10H16O4": 1}, "dimensions_of_bonding": 0, "is_polar": false, "nearest_neighbours_Å": {"H–O": 0.98, "C–H": 1.09, "C–O": 1.4, "C–C": 1.52}, "neighbours": {"C1, C2, C3, C5 and C6": "2 H at 1.09 to 1.10 Å (106 to 107° apart) and 2 C at 1.52 to 1.54 Å (C–C–C 107 to 112°)", "C4 and C8": "1 H at 1.10 Å, 1 O at 1.43 to 1.44 Å and 2 C at 1.52 to 1.53 Å", "C7": "4 C (3 at 1.53 and 1 at 1.54 Å)", "C9 and C10": "1 H at 1.09 to 1.10 Å, 2 O at 1.40 to 1.44 Å and 1 C at 1.52 to 1.53 Å", "H1, H3, H4, H5, H6, H7, H8, H10, H11, H12, H13, H14, H15 and H16": "1 C at 1.09 to 1.10 Å", "H2": "1 O at 0.98 Å, facing 1 O at 1.83 Å (O–H···O 150°)", "H9": "1 O at 0.99 Å, facing 1 O at 1.67 Å (O–H···O 175°)", "O1 and O2": "1 H at 0.98 to 0.99 Å and 1 C at 1.40 to 1.43 Å", "O3 and O4": "2 C at 1.41 to 1.44 Å (112° apart)"}, "lowest_mixture_of_other_formulas": [{"formula": "H2O", "space_group": "R-3", "share_of_atoms": 0.4, "formation_energy_eV_per_atom": -1.067, "structure_is_from": "the Materials Project"}, {"formula": "CH4", "space_group": "I-43m", "share_of_atoms": 0.333, "formation_energy_eV_per_atom": -0.258, "structure_is_from": "the Materials Project"}, {"formula": "C", "share_of_atoms": 0.267}], "energy_above_that_mixture_meV_per_atom": 154}, "measured": ["Measured at an unlisted temperature: a = 6.280 Å, b = 7.095 Å, c = 11.413 Å, α = 97.53°, β = 102.85° and γ = 101.35° (Salame et al., Organic & biomolecular chemistry, 2010; COD 7153323). The relaxed volume is 7.4% smaller. In the measured cell, the relaxed fractional coordinates put every atom but H within 0.28 Å of its measured place, and every H within 0.43 Å. A measured place of H is often rough, above all where it was found with X-rays, which hardly see H and put it too near the atom that it is bonded to."], "notes_on_the_results": {"notes": ["DFT reaches this structure both by itself and after a learned potential has taken the relaxation's first steps. No distortion of lower symmetry was looked for, except any that an order of spins or orbitals brings, so the crystal may be unstable against one.", "Its volume ends 7% smaller than in the measured structure from which it began. The calculation leaves out thermal and zero-point expansion.", "The strongest bonds, judged by their lengths, form separate C₁₀H₁₆O₄ groups, and the shortest contact between those is H–O at 1.67 Å. Between atoms other than H it is O–O at 2.66 Å.", "No moments survive from a start with parallel spins.", "The band gap is indirect, from a point near k = (0.39, 0.2, −0.33) to the zone-boundary point k = (0, 0, 0.5). The least direct gap lies at a point near k = (0.06, 0.26, 0.28). Here k is in the reciprocal axes of the conventional cell."]}, "run_times": {"relaxation_and_ground_state": ["The learned potential PET-MAD, first guess at the structure, which DFT may not use (60 atoms): 35 s on 4 vCPUs (AMD EPYC).", "r²SCAN+rVV10 single point, 2 runs (60 atoms, 24 k-points, spin-polarised): 12 to 13 s each on 16 vCPUs (AMD EPYC).", "r²SCAN+rVV10 relaxation, 5 runs (60 atoms): from 10 s (24 k-points, 2 steps) to 18 s (108 k-points, 2 steps) on 16 vCPUs (AMD EPYC), summing to 67 s.", "r²SCAN+rVV10 single point with band energies, 3 runs (60 atoms, 24 k-points): from 7 s (bands at 15 k-points) to 19 s (bands at 109 k-points) on 16 vCPUs (AMD EPYC), summing to 37 s.", "Together these used 37 vCPU-minutes."]}}